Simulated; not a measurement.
{"formula": "(C3H6O)(Br2)", "space_group": "C2/c", "property": "Bader charges", "method": {"name": "r²SCAN+rVV10, with Bader's analysis of the density", "program": "our DFT code", "known_error": "In our tests on over 100 crystals, our DFT code's and VASP's mean charges of an element differed by 0.01 e in the median, and by about 0.3 e at most, in perchlorates, where our DFT code's match a calculation with all the electrons."}, "notes": ["Sites are numbered by element in the order of the structure's list, and are given only where an element's atoms differ by 0.05 e or more.", "A Bader charge is not an oxidation state: in a salt it's usually smaller, and in an alloy it also counts how the atoms share the space.", "Our own script averages the atoms' charges, and gives any maximum of the density on a bond between two like atoms of a non-metal or metalloid to those atoms.", "The remaining notes are on the crystal's structure and ground state.", "In a crystal of molecules, the gap in r²SCAN+rVV10 was typically 35 to 45% narrower than by G₀W₀ in our tests."], "structure": {"cell": {"a": 7.605, "b": 7.216, "c": 11.429, "beta": 101.01}, "sites": [["C", "4e", 0, 0.2234, 0.25], ["C", "8f", 0.1292, 0.33, 0.3398], ["H", "8f", 0.0603, 0.3671, 0.4124], ["H", "8f", 0.1676, 0.4592, 0.3021], ["H", "8f", 0.2467, 0.2474, 0.3762], ["O", "4e", 0, 0.0529, 0.25], ["Br", "8f", 0.1718, 0.1538, 0.9239]], "relaxed_in": "r²SCAN+rVV10", "starting_structure": "a measured one, of the deuterated compound, from the Crystallography Open Database"}, "values": {"mean_charges_e": {"C": 0.29, "H": 0.07, "O": -1.16, "Br": -0.04}, "charges_of_unlike_sites_e": {"C1": 0.97, "C2": -0.06}, "mean_basin_volumes_Å3": {"C": 9.0, "H": 6.7, "O": 15.9, "Br": 34.7}}, "ground_state": {"method": "r²SCAN+rVV10", "program": "our DFT code", "energy_above_hull_meV_per_atom": 156, "magnetic_order": "none"}, "notes_on_the_results": {"notes": ["The remaining notes are on the crystal's structure and ground state.", "Its volume ends 6% smaller than in the measured structure from which it began. The calculation leaves out thermal and zero-point expansion."]}, "run_times": {"this_property": ["Our DFT code, r²SCAN+rVV10 single point with Bader charges (24 atoms, 120 k-points): 19 s on 16 vCPUs (Intel Xeon)."]}}